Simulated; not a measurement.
{"formula": "Ir3B2", "space_group": "Fdd2", "property": "relaxed structure and formation energy", "method": {"name": "r²SCAN", "program": "our DFT code", "known_error": "On alloys and other crystals with few anions or none in our tests, it missed measured formation enthalpies by 0.05 eV per atom and volumes by 1.5% on average. Its competing phases and elements may have used one too. Put on one zero, their energies agreed within 0.13 meV per atom in nine of ten, but about one magnetic run in fifty ended in another state."}, "notes": ["A learned potential took the relaxation's first steps, and DFT finished it. No distortion of lower symmetry was looked for, except any that an order of spins or orbitals brings, so the crystal may be unstable against one.", "The values with spin–orbit coupling rest on a further run, with no atom moved. All the others leave it out. In our tests on six compounds, our DFT code and VASP differed by 0.01 eV per atom on average in the coupling's effect on the formation energy.", "The hull is built from a list of measured and predicted phases of these elements, in the same method. Most of those were relaxed by a learned potential and then loosely by DFT, which in a few left the potential's cell as it was.", "In our tests the cohesive energies of 22 transition metals missed by 0.4 eV per atom on average, and a compound carries its elements' errors in proportion.", "The states at the Fermi level are averaged over about 0.1 eV.", "A label such as Ir1 counts that element's sites, in the structure's order.", "The formation energy is relative to fcc Ir and α-rhombohedral B."], "structure": {"cell": {"a": 10.112, "b": 12.085, "c": 3.888}, "sites": [["Ir", "8a", 0, 0, 0], ["Ir", "16b", 0.0063, 0.1674, 0.4934], ["B", "16b", 0.0852, 0.3304, 0.4964]], "relaxed_in": "r²SCAN", "before_relaxation": {"source": "a calculated one from the Alexandria database", "space_group": "Fdd2", "cell": {"a": 10.196, "b": 12.17, "c": 3.911}, "sites": [["Ir", "8a", 0, 0, 0], ["Ir", "16b", 0.006, 0.1674, 0.4957], ["B", "16b", 0.0855, 0.3305, 0.498]]}}, "values": {"formation_energy_eV_per_atom": -0.211, "energy_above_hull_meV_per_atom": 31, "cohesive_energy_eV_per_atom": 6.96, "band_gap_eV": 0.0, "states_at_fermi_level_per_eV_per_atom": 0.57, "unenhanced_sommerfeld_coefficient_mJ_per_K2_per_mol_of_atoms": 1.35, "density_g_per_cm3": 16.73, "volume_Å3_per_atom": 11.88, "magnetic_order": "none", "formation_energy_with_spin_orbit_eV_per_atom": -0.194, "band_gap_with_spin_orbit_eV": 0.0, "states_at_fermi_level_with_spin_orbit_per_eV_per_atom": 0.55, "dimensions_of_bonding": 3, "is_polar": true, "nearest_neighbours_Å": {"Ir–B": 2.12}, "neighbours": {"Ir1": "4 B (2 at 2.15 and 2 at 2.22 Å) and 8 Ir (2 at 2.79, 4 at 2.82 and 2 at 2.95 Å)", "Ir2": "4 B (1 at 2.12, 2 at 2.14 and 1 at 2.16 Å) and 8 Ir at 2.79 to 2.95 Å", "B": "6 Ir at 2.12 to 2.22 Å"}, "lowest_mixture_of_other_formulas": [{"formula": "Ir4B3", "space_group": "Fmm2", "share_of_atoms": 0.7, "formation_energy_eV_per_atom": -0.26, "structure_is_from": "our own calculations"}, {"formula": "Ir2B", "space_group": "P2_1/m", "share_of_atoms": 0.3, "formation_energy_eV_per_atom": -0.202, "structure_is_from": "our own calculations"}], "energy_above_that_mixture_meV_per_atom": 31}, "notes_on_the_results": {"notes": ["Another structure of this formula, one built by analogy with a form of RhIr₅B₄, in space group Imma, lies 30 meV per atom below the crystal. That structure has a formation energy of −0.241 eV per atom and 11.7 Å³ per atom, and is listed with 10 atoms in its primitive cell. On its own mesh of k-points, that structure's gap is zero in r²SCAN.", "The relaxed crystal is itself among the listed phases, one from Alexandria.", "No lower state came from starting with parallel or opposed spins."]}, "run_times": {"relaxation_and_ground_state": ["The learned potential PET-MAD, first guess at the structure, which DFT may not use (10 atoms): 10 s on 4 vCPUs (Intel Xeon).", "Our DFT code, r²SCAN single point, 7 runs (10 atoms): from 9 s (324 k-points, light settings) to 25 s (900 k-points) on 4 vCPUs (AMD EPYC), summing to 1.8 min.", "Our DFT code, r²SCAN single point, 5 runs (10 atoms, 324 k-points, spin-polarised, light settings): 10 to 17 s each on 16 vCPUs (AMD EPYC), summing to 66 s.", "Our DFT code, r²SCAN relaxation, 2 runs (10 atoms, 5 steps): 7 s (375 k-points) and 18 s (900 k-points) on 16 vCPUs (AMD EPYC).", "Our DFT code, r²SCAN single point with band energies (10 atoms, 375 k-points, bands at 373 k-points): 13 s on 16 vCPUs (AMD EPYC).", "Our DFT code, r²SCAN single point with density of states (10 atoms, 192 k-points, 1,536-point k-mesh for the density of states): 10 s on 16 vCPUs (AMD EPYC).", "Our DFT code, r²SCAN+SOC single point with density of states (10 atoms, 192 k-points, 1,536-point k-mesh for the density of states): 30 s on 16 vCPUs (AMD EPYC).", "Together these used 46 vCPU-minutes."]}}